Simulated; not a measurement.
{"material": "amorphous Zr₀.₈Al₀.₂O₁.₉ on 4H-SiC", "family": "amorphous insulators on GaN and silicon carbide", "design": {"channel": "4H-SiC", "host": "Zr", "guest": "Al", "share": 0.2, "nitrogen": 0}, "what": "one periodic stack of amorphous Zr₀.₈Al₀.₂O₁.₉ and 4H-SiC(0001), with two interfaces", "formula": "Al6Zr24C120H24O69Si120", "method": "Quenched from the melt with the learned potential PET-MAD, and partly relaxed in r²SCAN with the channel's inner planes held. The barriers use this stack's line-up, HSE06 edges for the channel, and dielectric-dependent PBE0 edges for the vibrating glass. The channel is two mirrored halves, whose backs are capped with hydrogen and face each other across a gap.", "check_against_measurements": {"summary": "Barriers for holes were compared with 18 photoemission values from three groups, mostly of simple oxides on GaN. A change of insulator within one group's values was 0.63 eV off, against 1.03 eV for predicting no change, but among the metal oxides alone it was hardly better than predicting no change. Barriers for electrons failed the same check (1.6 eV off, no better than no change), and oxynitrides, the interface's own dipole and the other properties are unchecked.", "properties": {"barrier for holes": {"bar": "missed, with an error in a change of 0.63 eV, where 0.5 was allowed and predicting no change gives 1.03", "least_change_taken_as_resolved": "0.65 eV"}}, "failed": {"barrier for electrons": "an error in a change of 1.63 eV, against a bar of 0.50 and 1.60 for predicting no change"}}, "known_limit": "Against 12 measured cases on GaN and SiC, ten of this method's conduction edges were within about 0.8 eV, as often high as low. MgO's was about 3 eV too low, and that of an oxide of Al and Ti 1.5 eV too high. So a change in the barrier for electrons between insulators was no better than predicting none.", "caveats": ["By our own rule, a cell is partly crystallised if its cations' strongest Bragg peak is over half a perfect crystal's. Glassy ones have 0.15 to 0.4 of it, and some lie between.", "The hybrid's gaps of these glasses can miss those of real films by about 2 eV either way. Silica's is 9.9 eV against a measured 8.9 (Afanas'ev and Stesmans, 2000), and MgO's barriers on GaN are 2.3 eV for holes and 0.1 for electrons, against a measured 1.2 and 2.8 (Supardan and colleagues, 2019)."], "quench_ps": 13.8, "partly_crystallised": false, "strongest_bragg_peak_of_the_cations": 0.34, "barriers_ev": {"electrons": 0.738, "holes": 1.922}, "r2scan_gap_at_one_k_point_ev": 2.834, "largest_force_left_ev_angstrom": 0.104, "structure_from_learned_potential": {"lattice_angstrom": [[9.228, 5.328, 0.0], [-9.228, 5.328, 0.0], [0.0, 0.0, 43.231]], "sites_fractional": [["Si", 0.9985, 0.5003, 0.6331], ["Si", 0.1643, 0.8305, 0.6336], ["Si", 0.0021, 0.9996, 0.636], ["Si", 0.1668, 0.3313, 0.6346], ["Si", 0.3242, 0.6604, 0.6367], ["Si", 0.3365, 0.1676, 0.6356], ["Si", 0.4975, 0.5035, 0.6345], ["Si", 0.6694, 0.8355, 0.6332], ["Si", 0.501, 0.9999, 0.6342], ["Si", 0.6689, 0.3346, 0.6319], ["Si", 0.8325, 0.6699, 0.6312], ["Si", 0.8334, 0.1647, 0.6348], ["C", 0.1652, 0.6655, 0.6192], ["C", 0.333, 0.9993, 0.6202], ["C", 0.1681, 0.165, 0.6207], ["C", 0.331, 0.4999, 0.6197], ["C", 0.4964, 0.8296, 0.6214], ["C", 0.5004, 0.3359, 0.6201], ["C", 0.6643, 0.6668, 0.6187], ["C", 0.8367, 0.0011, 0.6195], ["C", 0.6676, 0.1662, 0.6192], ["C", 0.8336, 0.5016, 0.6182], ["C", 0.0008, 0.8355, 0.619], ["C", 0.9995, 0.3328, 0.6203], ["Si", 0.1669, 0.6664, 0.5757], ["Si", 0.3332, 0.0, 0.5761], ["Si", 0.1668, 0.166, 0.5764], ["Si", 0.3328, 0.5003, 0.5761], ["Si", 0.4986, 0.8321, 0.5765], ["Si", 0.4995, 0.3338, 0.576], ["Si", 0.6657, 0.6665, 0.5753], ["Si", 0.8344, 0.0004, 0.5759], ["Si", 0.6669, 0.1663, 0.5756], ["Si", 0.8335, 0.5002, 0.575], ["Si", 0.0004, 0.8344, 0.5755], ["Si", 0.9999, 0.3331, 0.5761], ["C", 0.1667, 0.5, 0.5612], ["C", 0.3333, 0.8333, 0.5612], ["C", 0.1667, 1.0, 0.5612], ["C", 0.3333, 0.3333, 0.5612], ["C", 0.5, 0.6667, 0.5612], ["C", 0.5, 0.1667, 0.5612], ["C", 0.6667, 0.5, 0.5612], ["C", 0.8333, 0.8333, 0.5612], ["C", 0.6667, 1.0, 0.5612], ["C", 0.8333, 0.3333, 0.5612], ["C", 0.0, 0.6667, 0.5612], ["C", 0.0, 0.1667, 0.5612], ["Si", 0.1667, 0.5, 0.5174], ["Si", 0.3333, 0.8333, 0.5174], ["Si", 0.1667, 1.0, 0.5174], ["Si", 0.3333, 0.3333, 0.5174], ["Si", 0.5, 0.6667, 0.5174], ["Si", 0.5, 0.1667, 0.5174], ["Si", 0.6667, 0.5, 0.5174], ["Si", 0.8333, 0.8333, 0.5174], ["Si", 0.6667, 1.0, 0.5174], ["Si", 0.8333, 0.3333, 0.5174], ["Si", 0.0, 0.6667, 0.5174], ["Si", 0.0, 0.1667, 0.5174], ["C", 0.1667, 0.6667, 0.5028], ["C", 0.3333, 0.0, 0.5028], ["C", 0.1667, 0.1667, 0.5028], ["C", 0.3333, 0.5, 0.5028], ["C", 0.5, 0.8333, 0.5028], ["C", 0.5, 0.3333, 0.5028], ["C", 0.6667, 0.6667, 0.5028], ["C", 0.8333, 0.0, 0.5028], ["C", 0.6667, 0.1667, 0.5028], ["C", 0.8333, 0.5, 0.5028], ["C", 0.0, 0.8333, 0.5028], ["C", 0.0, 0.3333, 0.5028], ["Si", 0.1667, 0.6667, 0.4592], ["Si", 0.3333, 0.0, 0.4592], ["Si", 0.1667, 0.1667, 0.4592], ["Si", 0.3333, 0.5, 0.4592], ["Si", 0.5, 0.8333, 0.4592], ["Si", 0.5, 0.3333, 0.4592], ["Si", 0.6667, 0.6667, 0.4592], ["Si", 0.8333, 0.0, 0.4592], ["Si", 0.6667, 0.1667, 0.4592], ["Si", 0.8333, 0.5, 0.4592], ["Si", 0.0, 0.8333, 0.4592], ["Si", 0.0, 0.3333, 0.4592], ["C", 1.0, 0.5, 0.4447], ["C", 0.1667, 0.8333, 0.4447], ["C", 0.0, 0.0, 0.4447], ["C", 0.1667, 0.3333, 0.4447], ["C", 0.3333, 0.6667, 0.4447], ["C", 0.3333, 0.1667, 0.4447], ["C", 0.5, 0.5, 0.4447], ["C", 0.6667, 0.8333, 0.4447], ["C", 0.5, 1.0, 0.4447], ["C", 0.6667, 0.3333, 0.4447], ["C", 0.8333, 0.6667, 0.4447], ["C", 0.8333, 0.1667, 0.4447], ["Si", 1.0, 0.5, 0.4009], ["Si", 0.1667, 0.8333, 0.4009], ["Si", 0.0, 0.0, 0.4009], ["Si", 0.1667, 0.3333, 0.4009], ["Si", 0.3333, 0.6667, 0.4009], ["Si", 0.3333, 0.1667, 0.4009], ["Si", 0.5, 0.5, 0.4009], ["Si", 0.6667, 0.8333, 0.4009], ["Si", 0.5, 1.0, 0.4009], ["Si", 0.6667, 0.3333, 0.4009], ["Si", 0.8333, 0.6667, 0.4009], ["Si", 0.8333, 0.1667, 0.4009], ["C", 0.1667, 0.6667, 0.3863], ["C", 0.3333, 0.0, 0.3863], ["C", 0.1667, 0.1667, 0.3863], ["C", 0.3333, 0.5, 0.3863], ["C", 0.5, 0.8333, 0.3863], ["C", 0.5, 0.3333, 0.3863], ["C", 0.6667, 0.6667, 0.3863], ["C", 0.8333, 0.0, 0.3863], ["C", 0.6667, 0.1667, 0.3863], ["C", 0.8333, 0.5, 0.3863], ["C", 0.0, 0.8333, 0.3863], ["C", 0.0, 0.3333, 0.3863], ["H", 0.1667, 0.6667, 0.3616], ["H", 0.3333, 0.0, 0.3616], ["H", 0.1667, 0.1667, 0.3616], ["H", 0.3333, 0.5, 0.3616], ["H", 0.5, 0.8333, 0.3616], ["H", 0.5, 0.3333, 0.3616], ["H", 0.6667, 0.6667, 0.3616], ["H", 0.8333, 0.0, 0.3616], ["H", 0.6667, 0.1667, 0.3616], ["H", 0.8333, 0.5, 0.3616], ["H", 0.0, 0.8333, 0.3616], ["H", 0.0, 0.3333, 0.3616], ["Si", 0.0027, 0.504, 0.9992], ["Si", 0.1676, 0.8349, 0.9985], ["Si", 0.9988, 0.0024, 0.0006], ["Si", 0.1665, 0.3341, 0.0001], ["Si", 0.3367, 0.6696, 0.0023], ["Si", 0.3323, 0.1694, 0.9989], ["Si", 0.4977, 0.4993, 0.0009], ["Si", 0.6648, 0.8358, 0.0001], ["Si", 0.4974, 0.9992, 0.002], ["Si", 0.6683, 0.3348, 0.9991], ["Si", 0.83, 0.6668, 0.9994], ["Si", 0.8325, 0.1698, 0.0008], ["C", 0.1679, 0.6696, 0.0145], ["C", 0.3309, 0.0026, 0.0141], ["C", 0.1676, 0.1685, 0.0146], ["C", 0.3323, 0.4998, 0.015], ["C", 0.5005, 0.8352, 0.0162], ["C", 0.5007, 0.333, 0.014], ["C", 0.6645, 0.6677, 0.0143], ["C", 0.832, 0.0021, 0.0148], ["C", 0.6657, 0.1687, 0.0145], ["C", 0.834, 0.5011, 0.0137], ["C", 0.9993, 0.8335, 0.0131], ["C", 0.0009, 0.336, 0.0142], ["Si", 0.1666, 0.6673, 0.0582], ["Si", 0.3323, 0.0005, 0.0581], ["Si", 0.1672, 0.167, 0.0582], ["Si", 0.333, 0.4997, 0.0586], ["Si", 0.5003, 0.8336, 0.059], ["Si", 0.5002, 0.3328, 0.058], ["Si", 0.6663, 0.6669, 0.0581], ["Si", 0.833, 0.0003, 0.0583], ["Si", 0.6667, 0.1674, 0.0583], ["Si", 0.8334, 0.5001, 0.0578], ["Si", 1.0, 0.8331, 0.0576], ["Si", 0.0004, 0.334, 0.0581], ["C", 0.1667, 0.5, 0.0727], ["C", 0.3333, 0.8333, 0.0727], ["C", 0.1667, 1.0, 0.0727], ["C", 0.3333, 0.3333, 0.0727], ["C", 0.5, 0.6667, 0.0727], ["C", 0.5, 0.1667, 0.0727], ["C", 0.6667, 0.5, 0.0727], ["C", 0.8333, 0.8333, 0.0727], ["C", 0.6667, 1.0, 0.0727], ["C", 0.8333, 0.3333, 0.0727], ["C", 0.0, 0.6667, 0.0727], ["C", 0.0, 0.1667, 0.0727], ["Si", 0.1667, 0.5, 0.1165], ["Si", 0.3333, 0.8333, 0.1165], ["Si", 0.1667, 1.0, 0.1165], ["Si", 0.3333, 0.3333, 0.1165], ["Si", 0.5, 0.6667, 0.1165], ["Si", 0.5, 0.1667, 0.1165], ["Si", 0.6667, 0.5, 0.1165], ["Si", 0.8333, 0.8333, 0.1165], ["Si", 0.6667, 1.0, 0.1165], ["Si", 0.8333, 0.3333, 0.1165], ["Si", 0.0, 0.6667, 0.1165], ["Si", 0.0, 0.1667, 0.1165], ["C", 0.1667, 0.6667, 0.1311], ["C", 0.3333, 0.0, 0.1311], ["C", 0.1667, 0.1667, 0.1311], ["C", 0.3333, 0.5, 0.1311], ["C", 0.5, 0.8333, 0.1311], ["C", 0.5, 0.3333, 0.1311], ["C", 0.6667, 0.6667, 0.1311], ["C", 0.8333, 0.0, 0.1311], ["C", 0.6667, 0.1667, 0.1311], ["C", 0.8333, 0.5, 0.1311], ["C", 0.0, 0.8333, 0.1311], ["C", 0.0, 0.3333, 0.1311], ["Si", 0.1667, 0.6667, 0.1747], ["Si", 0.3333, 0.0, 0.1747], ["Si", 0.1667, 0.1667, 0.1747], ["Si", 0.3333, 0.5, 0.1747], ["Si", 0.5, 0.8333, 0.1747], ["Si", 0.5, 0.3333, 0.1747], ["Si", 0.6667, 0.6667, 0.1747], ["Si", 0.8333, 0.0, 0.1747], ["Si", 0.6667, 0.1667, 0.1747], ["Si", 0.8333, 0.5, 0.1747], ["Si", 0.0, 0.8333, 0.1747], ["Si", 0.0, 0.3333, 0.1747], ["C", 1.0, 0.5, 0.1892], ["C", 0.1667, 0.8333, 0.1892], ["C", 0.0, 0.0, 0.1892], ["C", 0.1667, 0.3333, 0.1892], ["C", 0.3333, 0.6667, 0.1892], ["C", 0.3333, 0.1667, 0.1892], ["C", 0.5, 0.5, 0.1892], ["C", 0.6667, 0.8333, 0.1892], ["C", 0.5, 1.0, 0.1892], ["C", 0.6667, 0.3333, 0.1892], ["C", 0.8333, 0.6667, 0.1892], ["C", 0.8333, 0.1667, 0.1892], ["Si", 1.0, 0.5, 0.233], ["Si", 0.1667, 0.8333, 0.233], ["Si", 0.0, 0.0, 0.233], ["Si", 0.1667, 0.3333, 0.233], ["Si", 0.3333, 0.6667, 0.233], ["Si", 0.3333, 0.1667, 0.233], ["Si", 0.5, 0.5, 0.233], ["Si", 0.6667, 0.8333, 0.233], ["Si", 0.5, 1.0, 0.233], ["Si", 0.6667, 0.3333, 0.233], ["Si", 0.8333, 0.6667, 0.233], ["Si", 0.8333, 0.1667, 0.233], ["C", 0.1667, 0.6667, 0.2476], ["C", 0.3333, 0.0, 0.2476], ["C", 0.1667, 0.1667, 0.2476], ["C", 0.3333, 0.5, 0.2476], ["C", 0.5, 0.8333, 0.2476], ["C", 0.5, 0.3333, 0.2476], ["C", 0.6667, 0.6667, 0.2476], ["C", 0.8333, 0.0, 0.2476], ["C", 0.6667, 0.1667, 0.2476], ["C", 0.8333, 0.5, 0.2476], ["C", 0.0, 0.8333, 0.2476], ["C", 0.0, 0.3333, 0.2476], ["H", 0.1667, 0.6667, 0.2723], ["H", 0.3333, 0.0, 0.2723], ["H", 0.1667, 0.1667, 0.2723], ["H", 0.3333, 0.5, 0.2723], ["H", 0.5, 0.8333, 0.2723], ["H", 0.5, 0.3333, 0.2723], ["H", 0.6667, 0.6667, 0.2723], ["H", 0.8333, 0.0, 0.2723], ["H", 0.6667, 0.1667, 0.2723], ["H", 0.8333, 0.5, 0.2723], ["H", 0.0, 0.8333, 0.2723], ["H", 0.0, 0.3333, 0.2723], ["Zr", 0.7471, 0.25, 0.9234], ["O", 0.9379, 0.9725, 0.9011], ["O", 0.0655, 0.2014, 0.8475], ["Zr", 0.8953, 0.1118, 0.808], ["Zr", 0.6556, 0.69, 0.7034], ["O", 0.7504, 0.4206, 0.8997], ["Zr", 0.6627, 0.5127, 0.9323], ["O", 0.7399, 0.6322, 0.7784], ["O", 0.6752, 0.3409, 0.9599], ["Zr", 0.1089, 0.3789, 0.873], ["O", 0.9411, 0.8824, 0.8482], ["O", 0.2073, 0.7667, 0.7266], ["O", 0.4924, 0.5218, 0.6727], ["O", 0.6761, 0.5082, 0.7147], ["O", 0.2503, 0.0256, 0.891], ["O", 0.3533, 0.0844, 0.7884], ["O", 0.3053, 0.4876, 0.8459], ["Zr", 0.77, 0.4835, 0.7527], ["O", 0.6169, 0.3538, 0.7865], ["Zr", 0.1021, 0.0585, 0.872], ["O", 0.5623, 0.4335, 0.8521], ["O", 0.6815, 0.2747, 0.734], ["O", 0.9445, 0.181, 0.738], ["O", 0.4694, 0.9066, 0.779], ["Al", 0.0233, 0.3578, 0.7533], ["O", 0.9457, 0.6104, 0.7187], ["O", 0.7661, 0.8948, 0.7909], ["O", 0.4818, 0.628, 0.7302], ["O", 0.0398, 0.0333, 0.7953], ["Zr", 0.3072, 0.4483, 0.7062], ["Zr", 0.5552, 0.8954, 0.9296], ["O", 0.9843, 0.5095, 0.6714], ["O", 0.4845, 0.478, 0.963], ["O", 0.013, 0.4616, 0.8493], ["O", 0.8543, 0.5986, 0.8333], ["O", 0.6861, 0.8393, 0.6708], ["O", 0.7485, 0.0421, 0.9122], ["Zr", 0.5157, 0.1656, 0.6983], ["Zr", 0.3342, 0.0063, 0.9296], ["O", 0.33, 0.1764, 0.9593], ["Zr", 0.0459, 0.846, 0.7077], ["O", 0.6344, 0.6951, 0.8416], ["Zr", 0.5741, 0.1483, 0.7728], ["Zr", 0.8549, 0.0331, 0.7058], ["O", 0.1543, 0.9772, 0.7426], ["O", 0.955, 0.3102, 0.9081], ["O", 0.7773, 0.0287, 0.8461], ["Zr", 0.5723, 0.8005, 0.7677], ["O", 0.1719, 0.3291, 0.9617], ["Zr", 0.2291, 0.1691, 0.7727], ["Al", 0.3144, 0.3301, 0.9381], ["O", 0.0667, 0.771, 0.792], ["Zr", 0.8991, 0.8069, 0.8045], ["O", 0.685, 0.344, 0.6703], ["Zr", 0.7521, 0.8687, 0.8716], ["Al", 0.2754, 0.4828, 0.8035], ["Zr", 0.265, 0.8764, 0.7647], ["O", 0.1824, 0.8382, 0.9604], ["Al", 0.8202, 0.5134, 0.6875], ["O", 0.8338, 0.1828, 0.9628], ["O", 0.1429, 0.4807, 0.7247], ["O", 0.4902, 0.9922, 0.9646], ["O", 0.0037, 0.9913, 0.6747], ["O", 0.7226, 0.6432, 0.8942], ["O", 0.2185, 0.6203, 0.7992], ["O", 0.8067, 0.6516, 0.962], ["O", 0.5127, 0.0165, 0.6719], ["O", 0.0993, 0.3311, 0.7882], ["Zr", 0.1974, 0.6287, 0.934], ["O", 0.019, 0.5157, 0.9614], ["O", 0.2593, 0.5272, 0.9043], ["O", 0.9965, 0.0179, 0.9635], ["O", 0.5526, 0.7608, 0.8955], ["O", 0.3342, 0.8223, 0.9146], ["O", 0.1511, 0.8148, 0.6713], ["O", 0.347, 0.3455, 0.8006], ["O", 0.166, 0.2296, 0.9073], ["Zr", 0.9657, 0.1334, 0.9315], ["O", 0.1757, 0.3292, 0.6719], ["O", 0.8278, 0.6669, 0.6694], ["O", 0.6531, 0.8413, 0.9627], ["O", 0.2869, 0.2979, 0.735], ["O", 0.8591, 0.8322, 0.7216], ["O", 0.4325, 0.0474, 0.7355], ["O", 0.4613, 0.6093, 0.7914], ["O", 0.6681, 0.9046, 0.7281], ["Al", 0.1373, 0.6183, 0.6996], ["O", 0.8332, 0.1523, 0.6724], ["O", 0.288, 0.6356, 0.6745], ["Zr", 0.5604, 0.4946, 0.8077], ["Zr", 0.0217, 0.5665, 0.8103], ["O", 0.5435, 0.1013, 0.9131], ["O", 0.9332, 0.4497, 0.7709], ["O", 0.3606, 0.1746, 0.6733], ["Al", 0.7444, 0.5261, 0.8667], ["Zr", 0.475, 0.5599, 0.8753], ["O", 0.3483, 0.6734, 0.9642], ["O", 0.4553, 0.416, 0.9097], ["O", 0.752, 0.1592, 0.7907]]}, "structure_after_r2scan": {"lattice_angstrom": [[9.228, 5.328, 0.0], [-9.228, 5.328, 0.0], [0.0, 0.0, 43.231]], "sites_fractional": [["Si", 0.9989, 0.4997, 0.6328], ["Si", 0.1644, 0.8304, 0.6331], ["Si", 0.0021, 0.9989, 0.6355], ["Si", 0.1672, 0.3309, 0.6344], ["Si", 0.3241, 0.6602, 0.6365], ["Si", 0.3367, 0.1671, 0.6352], ["Si", 0.4979, 0.503, 0.6342], ["Si", 0.6695, 0.8348, 0.6333], ["Si", 0.5008, 0.9997, 0.634], ["Si", 0.6689, 0.3339, 0.6317], ["Si", 0.8326, 0.6688, 0.6311], ["Si", 0.8333, 0.1641, 0.6346], ["C", 0.1653, 0.6653, 0.619], ["C", 0.333, 0.9989, 0.6199], ["C", 0.1682, 0.1647, 0.6205], ["C", 0.3313, 0.4997, 0.6197], ["C", 0.4969, 0.8296, 0.6215], ["C", 0.5008, 0.3357, 0.62], ["C", 0.6649, 0.6666, 0.6187], ["C", 0.8362, 0.0004, 0.6194], ["C", 0.6676, 0.1659, 0.619], ["C", 0.8337, 0.5009, 0.6181], ["C", 0.0003, 0.8344, 0.6189], ["C", 0.9998, 0.3323, 0.6202], ["Si", 0.1669, 0.6663, 0.5756], ["Si", 0.3332, 0.9999, 0.5761], ["Si", 0.1668, 0.1658, 0.5763], ["Si", 0.3329, 0.5003, 0.5761], ["Si", 0.4986, 0.8319, 0.5766], ["Si", 0.4996, 0.3338, 0.5759], ["Si", 0.6658, 0.6664, 0.5753], ["Si", 0.8344, 0.0002, 0.5759], ["Si", 0.667, 0.1662, 0.5756], ["Si", 0.8335, 0.5001, 0.5749], ["Si", 0.0002, 0.8342, 0.5755], ["Si", 1.0, 0.333, 0.5761], ["C", 0.1667, 0.5, 0.5612], ["C", 0.3333, 0.8333, 0.5612], ["C", 0.1667, 1.0, 0.5612], ["C", 0.3333, 0.3333, 0.5612], ["C", 0.5, 0.6667, 0.5612], ["C", 0.5, 0.1667, 0.5612], ["C", 0.6667, 0.5, 0.5612], ["C", 0.8333, 0.8333, 0.5612], ["C", 0.6667, 1.0, 0.5612], ["C", 0.8333, 0.3333, 0.5612], ["C", 0.0, 0.6667, 0.5612], ["C", 0.0, 0.1667, 0.5612], ["Si", 0.1667, 0.5, 0.5174], ["Si", 0.3333, 0.8333, 0.5174], ["Si", 0.1667, 1.0, 0.5174], ["Si", 0.3333, 0.3333, 0.5174], ["Si", 0.5, 0.6667, 0.5174], ["Si", 0.5, 0.1667, 0.5174], ["Si", 0.6667, 0.5, 0.5174], ["Si", 0.8333, 0.8333, 0.5174], ["Si", 0.6667, 1.0, 0.5174], ["Si", 0.8333, 0.3333, 0.5174], ["Si", 0.0, 0.6667, 0.5174], ["Si", 0.0, 0.1667, 0.5174], ["C", 0.1667, 0.6667, 0.5028], ["C", 0.3333, 0.0, 0.5028], ["C", 0.1667, 0.1667, 0.5028], ["C", 0.3333, 0.5, 0.5028], ["C", 0.5, 0.8333, 0.5028], ["C", 0.5, 0.3333, 0.5028], ["C", 0.6667, 0.6667, 0.5028], ["C", 0.8333, 0.0, 0.5028], ["C", 0.6667, 0.1667, 0.5028], ["C", 0.8333, 0.5, 0.5028], ["C", 0.0, 0.8333, 0.5028], ["C", 0.0, 0.3333, 0.5028], ["Si", 0.1667, 0.6667, 0.4592], ["Si", 0.3333, 0.0, 0.4592], ["Si", 0.1667, 0.1667, 0.4592], ["Si", 0.3333, 0.5, 0.4592], ["Si", 0.5, 0.8333, 0.4592], ["Si", 0.5, 0.3333, 0.4592], ["Si", 0.6667, 0.6667, 0.4592], ["Si", 0.8333, 0.0, 0.4592], ["Si", 0.6667, 0.1667, 0.4592], ["Si", 0.8333, 0.5, 0.4592], ["Si", 0.0, 0.8333, 0.4592], ["Si", 0.0, 0.3333, 0.4592], ["C", 1.0, 0.5, 0.4447], ["C", 0.1667, 0.8333, 0.4447], ["C", 0.0, 0.0, 0.4447], ["C", 0.1667, 0.3333, 0.4447], ["C", 0.3333, 0.6667, 0.4447], ["C", 0.3333, 0.1667, 0.4447], ["C", 0.5, 0.5, 0.4447], ["C", 0.6667, 0.8333, 0.4447], ["C", 0.5, 1.0, 0.4447], ["C", 0.6667, 0.3333, 0.4447], ["C", 0.8333, 0.6667, 0.4447], ["C", 0.8333, 0.1667, 0.4447], ["Si", 1.0, 0.5, 0.4009], ["Si", 0.1667, 0.8333, 0.4009], ["Si", 0.0, 0.0, 0.4009], ["Si", 0.1667, 0.3333, 0.4009], ["Si", 0.3333, 0.6667, 0.4009], ["Si", 0.3333, 0.1667, 0.4009], ["Si", 0.5, 0.5, 0.4009], ["Si", 0.6667, 0.8333, 0.4009], ["Si", 0.5, 1.0, 0.4009], ["Si", 0.6667, 0.3333, 0.4009], ["Si", 0.8333, 0.6667, 0.4009], ["Si", 0.8333, 0.1667, 0.4009], ["C", 0.1667, 0.6667, 0.3863], ["C", 0.3333, 0.0, 0.3863], ["C", 0.1667, 0.1667, 0.3863], ["C", 0.3333, 0.5, 0.3863], ["C", 0.5, 0.8333, 0.3863], ["C", 0.5, 0.3333, 0.3863], ["C", 0.6667, 0.6667, 0.3863], ["C", 0.8333, 0.0, 0.3863], ["C", 0.6667, 0.1667, 0.3863], ["C", 0.8333, 0.5, 0.3863], ["C", 0.0, 0.8333, 0.3863], ["C", 0.0, 0.3333, 0.3863], ["H", 0.1667, 0.6667, 0.3616], ["H", 0.3333, 0.0, 0.3616], ["H", 0.1667, 0.1667, 0.3616], ["H", 0.3333, 0.5, 0.3616], ["H", 0.5, 0.8333, 0.3616], ["H", 0.5, 0.3333, 0.3616], ["H", 0.6667, 0.6667, 0.3616], ["H", 0.8333, 0.0, 0.3616], ["H", 0.6667, 0.1667, 0.3616], ["H", 0.8333, 0.5, 0.3616], ["H", 0.0, 0.8333, 0.3616], ["H", 0.0, 0.3333, 0.3616], ["Si", 0.0025, 0.5027, 0.9992], ["Si", 0.1677, 0.8336, 0.9984], ["Si", 0.9991, 0.0013, 0.0006], ["Si", 0.1666, 0.3328, 0.0], ["Si", 0.3371, 0.6683, 0.0019], ["Si", 0.3325, 0.1684, 0.9991], ["Si", 0.4981, 0.4985, 0.0009], ["Si", 0.6653, 0.8344, 0.0003], ["Si", 0.498, 0.9983, 0.0018], ["Si", 0.6684, 0.3339, 0.9992], ["Si", 0.8302, 0.6658, 0.9994], ["Si", 0.833, 0.1688, 0.0008], ["C", 0.1684, 0.6685, 0.0143], ["C", 0.3316, 0.0017, 0.0139], ["C", 0.1677, 0.1674, 0.0146], ["C", 0.3326, 0.4991, 0.0149], ["C", 0.5005, 0.8342, 0.016], ["C", 0.5009, 0.3323, 0.014], ["C", 0.665, 0.6669, 0.0144], ["C", 0.8324, 0.0012, 0.0148], ["C", 0.666, 0.1676, 0.0144], ["C", 0.8343, 0.5004, 0.0137], ["C", 0.9996, 0.8325, 0.0131], ["C", 0.0011, 0.3351, 0.0141], ["Si", 0.1667, 0.6671, 0.0581], ["Si", 0.3324, 0.0004, 0.058], ["Si", 0.1671, 0.1668, 0.0582], ["Si", 0.333, 0.4995, 0.0585], ["Si", 0.5002, 0.8333, 0.0589], ["Si", 0.5002, 0.3326, 0.058], ["Si", 0.6663, 0.6667, 0.0581], ["Si", 0.8329, 0.0001, 0.0582], ["Si", 0.6666, 0.1671, 0.0582], ["Si", 0.8335, 0.4998, 0.0578], ["Si", 1.0, 0.8328, 0.0576], ["Si", 0.0005, 0.3338, 0.058], ["C", 0.1667, 0.5, 0.0727], ["C", 0.3333, 0.8333, 0.0727], ["C", 0.1667, 1.0, 0.0727], ["C", 0.3333, 0.3333, 0.0727], ["C", 0.5, 0.6667, 0.0727], ["C", 0.5, 0.1667, 0.0727], ["C", 0.6667, 0.5, 0.0727], ["C", 0.8333, 0.8333, 0.0727], ["C", 0.6667, 1.0, 0.0727], ["C", 0.8333, 0.3333, 0.0727], ["C", 0.0, 0.6667, 0.0727], ["C", 0.0, 0.1667, 0.0727], ["Si", 0.1667, 0.5, 0.1165], ["Si", 0.3333, 0.8333, 0.1165], ["Si", 0.1667, 1.0, 0.1165], ["Si", 0.3333, 0.3333, 0.1165], ["Si", 0.5, 0.6667, 0.1165], ["Si", 0.5, 0.1667, 0.1165], ["Si", 0.6667, 0.5, 0.1165], ["Si", 0.8333, 0.8333, 0.1165], ["Si", 0.6667, 1.0, 0.1165], ["Si", 0.8333, 0.3333, 0.1165], ["Si", 0.0, 0.6667, 0.1165], ["Si", 0.0, 0.1667, 0.1165], ["C", 0.1667, 0.6667, 0.1311], ["C", 0.3333, 0.0, 0.1311], ["C", 0.1667, 0.1667, 0.1311], ["C", 0.3333, 0.5, 0.1311], ["C", 0.5, 0.8333, 0.1311], ["C", 0.5, 0.3333, 0.1311], ["C", 0.6667, 0.6667, 0.1311], ["C", 0.8333, 0.0, 0.1311], ["C", 0.6667, 0.1667, 0.1311], ["C", 0.8333, 0.5, 0.1311], ["C", 0.0, 0.8333, 0.1311], ["C", 0.0, 0.3333, 0.1311], ["Si", 0.1667, 0.6667, 0.1747], ["Si", 0.3333, 0.0, 0.1747], ["Si", 0.1667, 0.1667, 0.1747], ["Si", 0.3333, 0.5, 0.1747], ["Si", 0.5, 0.8333, 0.1747], ["Si", 0.5, 0.3333, 0.1747], ["Si", 0.6667, 0.6667, 0.1747], ["Si", 0.8333, 0.0, 0.1747], ["Si", 0.6667, 0.1667, 0.1747], ["Si", 0.8333, 0.5, 0.1747], ["Si", 0.0, 0.8333, 0.1747], ["Si", 0.0, 0.3333, 0.1747], ["C", 1.0, 0.5, 0.1892], ["C", 0.1667, 0.8333, 0.1892], ["C", 0.0, 0.0, 0.1892], ["C", 0.1667, 0.3333, 0.1892], ["C", 0.3333, 0.6667, 0.1892], ["C", 0.3333, 0.1667, 0.1892], ["C", 0.5, 0.5, 0.1892], ["C", 0.6667, 0.8333, 0.1892], ["C", 0.5, 1.0, 0.1892], ["C", 0.6667, 0.3333, 0.1892], ["C", 0.8333, 0.6667, 0.1892], ["C", 0.8333, 0.1667, 0.1892], ["Si", 1.0, 0.5, 0.233], ["Si", 0.1667, 0.8333, 0.233], ["Si", 0.0, 0.0, 0.233], ["Si", 0.1667, 0.3333, 0.233], ["Si", 0.3333, 0.6667, 0.233], ["Si", 0.3333, 0.1667, 0.233], ["Si", 0.5, 0.5, 0.233], ["Si", 0.6667, 0.8333, 0.233], ["Si", 0.5, 1.0, 0.233], ["Si", 0.6667, 0.3333, 0.233], ["Si", 0.8333, 0.6667, 0.233], ["Si", 0.8333, 0.1667, 0.233], ["C", 0.1667, 0.6667, 0.2476], ["C", 0.3333, 0.0, 0.2476], ["C", 0.1667, 0.1667, 0.2476], ["C", 0.3333, 0.5, 0.2476], ["C", 0.5, 0.8333, 0.2476], ["C", 0.5, 0.3333, 0.2476], ["C", 0.6667, 0.6667, 0.2476], ["C", 0.8333, 0.0, 0.2476], ["C", 0.6667, 0.1667, 0.2476], ["C", 0.8333, 0.5, 0.2476], ["C", 0.0, 0.8333, 0.2476], ["C", 0.0, 0.3333, 0.2476], ["H", 0.1667, 0.6667, 0.2723], ["H", 0.3333, 0.0, 0.2723], ["H", 0.1667, 0.1667, 0.2723], ["H", 0.3333, 0.5, 0.2723], ["H", 0.5, 0.8333, 0.2723], ["H", 0.5, 0.3333, 0.2723], ["H", 0.6667, 0.6667, 0.2723], ["H", 0.8333, 0.0, 0.2723], ["H", 0.6667, 0.1667, 0.2723], ["H", 0.8333, 0.5, 0.2723], ["H", 0.0, 0.8333, 0.2723], ["H", 0.0, 0.3333, 0.2723], ["Zr", 0.7458, 0.2446, 0.9237], ["O", 0.9372, 0.9683, 0.9013], ["O", 0.0634, 0.1948, 0.8475], ["Zr", 0.8907, 0.1008, 0.8087], ["Zr", 0.658, 0.6875, 0.7034], ["O", 0.753, 0.4175, 0.9002], ["Zr", 0.6637, 0.5098, 0.933], ["O", 0.7464, 0.6287, 0.7785], ["O", 0.6743, 0.3379, 0.96], ["Zr", 0.1071, 0.3729, 0.8731], ["O", 0.9401, 0.8804, 0.8482], ["O", 0.2079, 0.7679, 0.7261], ["O", 0.4943, 0.5217, 0.6724], ["O", 0.6801, 0.5065, 0.7151], ["O", 0.2477, 0.0174, 0.8912], ["O", 0.3539, 0.0858, 0.7871], ["O", 0.3048, 0.4773, 0.8462], ["Zr", 0.7757, 0.4803, 0.7526], ["O", 0.6236, 0.3514, 0.7867], ["Zr", 0.102, 0.0536, 0.8723], ["O", 0.5657, 0.4299, 0.8526], ["O", 0.6851, 0.273, 0.734], ["O", 0.9489, 0.18, 0.7368], ["O", 0.4661, 0.9024, 0.7782], ["Al", 0.0293, 0.3542, 0.753], ["O", 0.9495, 0.6069, 0.7183], ["O", 0.7635, 0.8862, 0.7916], ["O", 0.4836, 0.6268, 0.7298], ["O", 0.0379, 0.0271, 0.7948], ["Zr", 0.3087, 0.449, 0.7054], ["Zr", 0.5524, 0.8867, 0.9302], ["O", 0.9855, 0.5088, 0.671], ["O", 0.4852, 0.4773, 0.963], ["O", 0.0093, 0.4505, 0.8485], ["O", 0.8561, 0.5963, 0.8338], ["O", 0.6874, 0.8375, 0.6709], ["O", 0.7454, 0.0343, 0.9129], ["Zr", 0.517, 0.1665, 0.6978], ["Zr", 0.3363, 0.0054, 0.9296], ["O", 0.3301, 0.1746, 0.9594], ["Zr", 0.0485, 0.8466, 0.7069], ["O", 0.6316, 0.6896, 0.8424], ["Zr", 0.5753, 0.1457, 0.7726], ["Zr", 0.8547, 0.0308, 0.7049], ["O", 0.1559, 0.9796, 0.7418], ["O", 0.9508, 0.3005, 0.9076], ["O", 0.7731, 0.0207, 0.8467], ["Zr", 0.5708, 0.7968, 0.7677], ["O", 0.1719, 0.3269, 0.9617], ["Zr", 0.226, 0.1714, 0.7722], ["Al", 0.3137, 0.326, 0.9384], ["O", 0.0703, 0.7671, 0.7919], ["Zr", 0.9028, 0.8029, 0.8046], ["O", 0.6854, 0.3435, 0.6702], ["Zr", 0.7507, 0.863, 0.8725], ["Al", 0.2812, 0.4739, 0.8037], ["Zr", 0.2663, 0.8812, 0.7639], ["O", 0.1826, 0.8352, 0.9603], ["Al", 0.8218, 0.5114, 0.6874], ["O", 0.8337, 0.1796, 0.9627], ["O", 0.145, 0.4801, 0.7244], ["O", 0.4919, 0.991, 0.9642], ["O", 0.0034, 0.9896, 0.6741], ["O", 0.7236, 0.6379, 0.8945], ["O", 0.2186, 0.6053, 0.8003], ["O", 0.8081, 0.65, 0.9619], ["O", 0.5121, 0.0167, 0.6716], ["O", 0.1111, 0.3217, 0.7862], ["Zr", 0.1952, 0.6287, 0.9342], ["O", 0.0175, 0.5131, 0.9613], ["O", 0.2526, 0.5251, 0.9041], ["O", 0.9975, 0.0146, 0.9634], ["O", 0.5509, 0.7532, 0.8961], ["O", 0.3349, 0.8212, 0.9146], ["O", 0.1517, 0.8159, 0.6707], ["O", 0.3548, 0.3406, 0.8009], ["O", 0.166, 0.2255, 0.9074], ["Zr", 0.9645, 0.1282, 0.9319], ["O", 0.1767, 0.3283, 0.6717], ["O", 0.8277, 0.664, 0.6693], ["O", 0.6545, 0.8376, 0.9628], ["O", 0.2907, 0.2997, 0.7344], ["O", 0.8609, 0.8295, 0.7209], ["O", 0.4362, 0.0481, 0.7349], ["O", 0.4659, 0.603, 0.7911], ["O", 0.6715, 0.9022, 0.7287], ["Al", 0.1362, 0.6164, 0.6998], ["O", 0.8323, 0.1513, 0.6722], ["O", 0.2872, 0.6343, 0.6742], ["Zr", 0.5673, 0.4912, 0.8081], ["Zr", 0.0261, 0.563, 0.8104], ["O", 0.5428, 0.1005, 0.9126], ["O", 0.9393, 0.4447, 0.771], ["O", 0.3614, 0.1736, 0.6729], ["Al", 0.7471, 0.5216, 0.8672], ["Zr", 0.4749, 0.5536, 0.8755], ["O", 0.3494, 0.6719, 0.9637], ["O", 0.4542, 0.4111, 0.9099], ["O", 0.7534, 0.1518, 0.7899]]}, "definitions": "The barrier for holes is the channel's valence edge less the insulator's, and that for electrons is the insulator's conduction edge less the channel's. By our own rule, the glass's valence edge passes over one filled level for every 20 anions, which in oxides usually puts it 0.2 to 0.7 eV under the highest, and with nitrogen can put it further. Its conduction edge passes over up to as many empty levels that are spread over fewer than ten atoms.", "run_times": ["r²SCAN and HSE06 on the channel's crystal (8 atoms): 8 s on 16 vCPUs (Intel Xeon).", "melt, quench and vibrations of the glass with PET-MAD, 6 runs (116 atoms): 927 to 3,151 s each on 4 vCPUs (AMD EPYC, Intel Xeon).", "r²SCAN relaxation of the glass in the DFT code, 6 runs (116 atoms): 116 to 660 s each on 16 vCPUs (AMD EPYC, Intel Xeon).", "levels of the glass in the DFT code, once with HSE06 and twice with dielectric-dependent PBE0, 6 runs (116 atoms): 345 to 671 s each on 16 vCPUs (AMD EPYC, Intel Xeon).", "melt and quench of the insulator on the channel with PET-MAD, 10 runs (267 atoms): 910 to 1,683 s each on 16 vCPUs (AMD EPYC, Intel Xeon).", "r²SCAN relaxation of the stack in the DFT code, 10 runs (363 atoms): 158 to 674 s each on 16 vCPUs (AMD EPYC, Intel Xeon)."]}